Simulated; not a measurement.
{"formula": "YbHfIr2", "space_group": "P4/mmm", "property": "electric field gradients and quadrupole couplings", "method": {"name": "r²SCAN", "program": "dft", "known_error": "These runs use the DFT code's usual PAW data, as the ground state did."}, "notes": ["The gradients are for atoms at rest. Vzz is the tensor's principal value of largest size. A coupling is the size of eQVzz/h, for the isotope's tabulated quadrupole moment Q (Stone, IAEA, INDC(NDS)-0833, 2021).", "Spin–orbit coupling is left out, which can move the gradients at and beside Yb, Hf and Ir. In our tests it moved some heavy elements' by next to nothing, and Bi's in Bi₂Se₃ by over half.", "The gradients are those of the magnetic state, whose order, uneven filling of the orbitals or slight distortion can give a site a gradient or an asymmetry that the structure's symmetry forbids. Where it makes a site's atoms differ, the largest is given. An NQR line leaves out the hyperfine field of that order, which would split it.", "The remaining notes are on the crystal's structure and ground state.", "r²SCAN binds trivalent Yb too weakly, by about 0.6 eV for each Yb atom beyond its usual error, and divalent YbCl₂ by 0.4, in our tests against measurement. It also puts Yb's filled 4f levels too high, which narrows the gap of a compound of divalent Yb or closes it.", "r²SCAN can give a metal moments that are too large, or that the real one lacks, and can choose the wrong order."], "caution": "Some of these results are doubtful; see the notes after them.", "structure": {"cell": {"a": 3.21, "c": 7.113}, "sites": [["Yb", "1a", 0, 0, 0], ["Hf", "1b", 0, 0, 0.5], ["Ir", "2h", 0.5, 0.5, 0.2774]], "relaxed_in": "r²SCAN", "starting_structure": "a guess, made by putting other elements into another crystal's structure, and relaxing or resizing it with learned potentials"}, "values": {"sites": {"Yb": {"Vzz_1e21_V_per_m2": null}, "Hf": {"Vzz_1e21_V_per_m2": -2.74, "asymmetry": 0.0, "isotope": "177Hf", "quadrupole_coupling_size_MHz": 223, "highest_NQR_line_MHz": 47.8}, "Ir": {"Vzz_1e21_V_per_m2": 5.23, "asymmetry": 0.0, "Vzz_axis": "along c", "isotope": "191Ir", "quadrupole_coupling_size_MHz": 103, "highest_NQR_line_MHz": 51.6}}}, "ground_state": {"method": "r²SCAN", "program": "dft", "energy_above_hull_meV_per_atom": 0, "magnetic_order": "ferromagnetic", "kind_of_order_is_decided_in_this_method": false}, "notes_on_the_results": {"notes": ["In 10²¹ V/m², Vzz comes out as −12.1 (asymmetry 0.00) at Yb. That isn't given as a value, since the f shell may be partly filled, and this calculation can't be relied on for which of its orbitals are filled.", "The gradient at Ir is less sure than the known error says.", "At Hf, a coarser mesh of k-points may change the gradient by up to a quarter, or by 0.04 × 10²¹ V/m² where it is small.", "The remaining notes are on the crystal's structure and ground state.", "The magnetic order is undecided, since the lowest states are too close to rank with confidence.", "Spin–orbit coupling takes the ground state's density of states at the Fermi level from 1.09 to 1.39 per eV per atom. So large a change may come from a sharp peak, and is then unreliable."]}, "run_times": {"this_property": ["r²SCAN single point with electric field gradients (4 atoms, 13,750 k-points, spin-polarised): 2.1 min on 16 vCPUs (Intel Xeon).", "r²SCAN single point with electric field gradients on a coarser k-mesh as a check (4 atoms, 5,184 k-points, spin-polarised): 90 s on 4 vCPUs (Intel Xeon).", "Together these used 39 vCPU-minutes."]}}